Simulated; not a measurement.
{"formula": "Li2ZnGeO4", "space_group": "Pmn2_1", "property": "Raman spectrum", "method": {"name": "harmonic modes at Γ, from force constants, Born charges and Raman tensors by perturbation theory in r²SCAN, with Placzek's formula for a powder's areas at 532 nm and 300 K, off resonance", "program": "The DFT code, with our own scripts for the modes, their symmetries and their areas", "known_error": "In our tests on 40 insulators, half of 110 measured Raman lines were met within 1.4%, and nine in ten within 7%; the line of largest area was the one that is measured strongest in 8 of 10 crystals (whose spectra we took from memory), and no efficiency was set against a measured one."}, "notes": ["Strongest means of largest area. Widths aren't calculated, and a narrow line may stand taller.", "Only a few kinds of bond are examined in naming a mode's motion, so it may also stretch others.", "Stability away from Γ wasn't calculated.", "The remaining notes are on the crystal's structure and ground state.", "The gap in r²SCAN is typically 20 to 30% too narrow, by our tests."], "values": {"lines_allowed_by_symmetry": 45, "strongest_line_cm-1": 739, "strongest_line_percent_of_area": 39, "strongest_line_efficiency_1e-9_per_cm_per_sr": 83, "total_efficiency_1e-9_per_cm_per_sr": 210, "lines": [{"frequency_cm-1": 96, "symmetry": "A2", "area_percent_of_strongest": 15, "kinetic_energy_and_motion": "Zn 55%, Ge 29%, O 16%"}, {"frequency_cm-1": 129, "symmetry": "A1", "area_percent_of_strongest": 8, "kinetic_energy_and_motion": "Zn 84%"}, {"frequency_cm-1": 130, "symmetry": "B2", "area_percent_of_strongest": "<1", "kinetic_energy_and_motion": "Zn 61%, Ge 27%"}, {"frequency_cm-1": 149, "symmetry": "A1", "area_percent_of_strongest": 4, "kinetic_energy_and_motion": "Ge 66%, O 29%; shifts GeO₄ groups"}, {"frequency_cm-1": 184, "symmetry": "B2", "area_percent_of_strongest": 1, "kinetic_energy_and_motion": "Zn 47%, Ge 29%, O 21%"}, {"frequency_cm-1": 191, "symmetry": "A2", "area_percent_of_strongest": 2, "kinetic_energy_and_motion": "O 77%, Li 23%; turns GeO₄ groups"}, {"frequency_cm-1": 196, "symmetry": "B1", "area_percent_of_strongest": "<1", "kinetic_energy_and_motion": "Zn 49%, O 37%"}, {"frequency_cm-1": 204, "symmetry": "B2", "area_percent_of_strongest": 3, "kinetic_energy_and_motion": "Ge 41%, Zn 40%"}, {"frequency_cm-1": 205, "symmetry": "A1", "area_percent_of_strongest": 1, "kinetic_energy_and_motion": "Zn 64%, Ge 21%"}, {"frequency_cm-1": 223, "symmetry": "A2", "area_percent_of_strongest": "<1", "kinetic_energy_and_motion": "Ge 42%, O 35%, Zn 23%"}, {"frequency_cm-1": 285, "symmetry": "B1", "area_percent_of_strongest": "<1", "kinetic_energy_and_motion": "O 54%, Li 24%, Ge 21%; bends GeO₄ groups"}, {"frequency_cm-1": 289, "symmetry": "A2", "area_percent_of_strongest": "<1", "kinetic_energy_and_motion": "O 69%, Li 30%; bends GeO₄ groups"}, {"frequency_cm-1": 319, "symmetry": "A1", "area_percent_of_strongest": 9, "kinetic_energy_and_motion": "O 61%, Ge 23%"}, {"frequency_cm-1": 320, "symmetry": "B1", "area_percent_of_strongest": 3, "kinetic_energy_and_motion": "O 73%, Ge 17%; turns GeO₄ groups"}, {"frequency_cm-1": 346, "symmetry": "B2", "area_percent_of_strongest": "<1", "kinetic_energy_and_motion": "O 79%; turns GeO₄ groups"}, {"frequency_cm-1": 361, "symmetry": "B1", "area_percent_of_strongest": "<1", "kinetic_energy_and_motion": "O 73%, Li 21%"}, {"frequency_cm-1": 385, "symmetry": "A2", "area_percent_of_strongest": 2, "kinetic_energy_and_motion": "Li 56%, O 39%"}, {"frequency_cm-1": 402, "symmetry": "A1", "area_percent_of_strongest": 15, "kinetic_energy_and_motion": "Li 42%, O 42%"}, {"frequency_cm-1": 409, "symmetry": "B1", "area_percent_of_strongest": "<1", "kinetic_energy_and_motion": "O 54%, Li 35%; stretches Zn–O"}, {"frequency_cm-1": 415, "symmetry": "B2", "area_percent_of_strongest": "<1", "kinetic_energy_and_motion": "O 70%, Li 22%"}, {"frequency_cm-1": 419, "symmetry": "A2", "area_percent_of_strongest": "<1", "kinetic_energy_and_motion": "O 72%, Zn 19%; turns GeO₄ groups"}, {"frequency_cm-1": 435, "symmetry": "B1", "area_percent_of_strongest": "<1", "kinetic_energy_and_motion": "Li 69%, O 29%"}, {"frequency_cm-1": 438, "symmetry": "A2", "area_percent_of_strongest": "<1", "kinetic_energy_and_motion": "Li 65%, O 34%"}, {"frequency_cm-1": 440, "symmetry": "A1", "area_percent_of_strongest": 4, "kinetic_energy_and_motion": "O 61%, Li 34%"}, {"frequency_cm-1": 442, "symmetry": "B2", "area_percent_of_strongest": 2, "kinetic_energy_and_motion": "Li 54%, O 40%"}, {"frequency_cm-1": 446, "symmetry": "A1", "area_percent_of_strongest": 2, "kinetic_energy_and_motion": "O 61%, Li 30%; bends GeO₄ groups"}, {"frequency_cm-1": 451, "symmetry": "A2", "area_percent_of_strongest": 1, "kinetic_energy_and_motion": "Li 69%, O 31%"}, {"frequency_cm-1": 456, "symmetry": "B2", "area_percent_of_strongest": "<1", "kinetic_energy_and_motion": "O 56%, Li 30%; stretches Zn–O"}, {"frequency_cm-1": 468, "symmetry": "B1", "area_percent_of_strongest": "<1", "kinetic_energy_and_motion": "Li 61%, O 37%"}, {"frequency_cm-1": 468, "symmetry": "A1", "area_percent_of_strongest": "<1", "kinetic_energy_and_motion": "Li 80%, O 19%"}, {"frequency_cm-1": 482, "symmetry": "A1", "area_percent_of_strongest": 17, "kinetic_energy_and_motion": "Li 56%, O 43%"}, {"frequency_cm-1": 489, "symmetry": "B1", "area_percent_of_strongest": "<1", "kinetic_energy_and_motion": "Li 68%, O 31%"}, {"frequency_cm-1": 489, "symmetry": "B2", "area_percent_of_strongest": "<1", "kinetic_energy_and_motion": "Li 68%, O 29%"}, {"frequency_cm-1": 497, "symmetry": "B2", "area_percent_of_strongest": "<1", "kinetic_energy_and_motion": "Li 59%, O 34%"}, {"frequency_cm-1": 504, "symmetry": "A2", "area_percent_of_strongest": "<1", "kinetic_energy_and_motion": "Li 50%, O 48%"}, {"frequency_cm-1": 518, "symmetry": "B2", "area_percent_of_strongest": 1, "kinetic_energy_and_motion": "O 52%, Li 43%"}, {"frequency_cm-1": 534, "symmetry": "A1", "area_percent_of_strongest": 8, "kinetic_energy_and_motion": "O 60%, Li 31%; bends GeO₄ groups"}, {"frequency_cm-1": 693, "symmetry": "B1", "area_percent_of_strongest": 2, "kinetic_energy_and_motion": "O 82%, Ge 17%; stretches Ge–O antisymmetrically"}, {"frequency_cm-1": 704, "symmetry": "A1", "area_percent_of_strongest": 8, "kinetic_energy_and_motion": "O 84%, Ge 16%; stretches Ge–O antisymmetrically"}, {"frequency_cm-1": 706, "symmetry": "A2", "area_percent_of_strongest": 9, "kinetic_energy_and_motion": "O 80%, Ge 20%; stretches Ge–O antisymmetrically"}, {"frequency_cm-1": 712, "symmetry": "B2", "area_percent_of_strongest": 4, "kinetic_energy_and_motion": "O 83%, Ge 17%; stretches Ge–O antisymmetrically"}, {"frequency_cm-1": 712, "symmetry": "A1", "area_percent_of_strongest": 12, "kinetic_energy_and_motion": "O 85%; stretches Ge–O antisymmetrically"}, {"frequency_cm-1": 738, "symmetry": "B2", "area_percent_of_strongest": 8, "kinetic_energy_and_motion": "O 90%; stretches Ge–O"}, {"frequency_cm-1": 739, "symmetry": "A1", "area_percent_of_strongest": 100, "kinetic_energy_and_motion": "O 99%; stretches Ge–O symmetrically"}, {"frequency_cm-1": 762, "symmetry": "B2", "area_percent_of_strongest": 1, "kinetic_energy_and_motion": "O 89%; stretches Ge–O"}], "optical_modes_by_where_symmetry_allows_them": {"Raman": "10A2", "Raman and infrared": "13A1 + 9B1 + 13B2"}, "mean_electronic_permittivity": 3.1}, "structure": {"cell": {"a": 6.229, "b": 5.466, "c": 5.024}, "sites": [["Li", "4b", 0.2491, 0.1663, 0], ["Zn", "2a", 0, 0.3329, 0.4984], ["Ge", "2a", 0, 0.6701, 0.9941], ["O", "2a", 0, 0.3643, 0.1062], ["O", "2a", 0, 0.6699, 0.6437], ["O", "4b", 0.2307, 0.8248, 0.1091]], "relaxed_in": "r²SCAN", "starting_structure": "a calculated one from the Materials Cloud three-dimensional crystals database, as copied in the data set Massive Atomic Diversity"}, "ground_state": {"method": "r²SCAN", "program": "dft", "energy_above_hull_meV_per_atom": 0, "magnetic_order": "none"}, "notes_on_the_results": {"notes": ["In the vibration at 739 cm⁻¹, with the largest move of an atom taken as 0.1 Å, the first-order changes of length include +0.06 to +0.10 Å for Ge–O (1.76 Å long), −0.04 to −0.03 Å for Li–O (1.94 to 1.97 Å long, and changing most at 1.97) and −0.05 to −0.03 Å for Zn–O (1.97 to 1.98 Å long).", "For the three strongest lines, the sites with at least 15% of the kinetic energy are: O3 (63%) and O1 (23%) in the A1 line at 739 cm⁻¹; Li (56%) and O3 (39%) in the A1 line at 482 cm⁻¹; Li (42%) and O2 (25%) in the A1 line at 402 cm⁻¹. An element's sites are numbered in the structure's order.", "Polar modes are given at their transverse frequencies, with only the Raman area that is scattered within about 15 cm⁻¹ of those. Their longitudinal and oblique waves scatter at other frequencies, up to 803 cm⁻¹, and are left out of the lines, the total and the shares."]}, "run_times": {"this_property": ["r²SCAN DFPT Γ-point phonons, permittivity and Born charges with their ground state (16 atoms, 54 k-points, further k-points of its own for the field's response): 29 s on 16 vCPUs (AMD EPYC).", "r²SCAN DFPT Raman tensors and χ⁽²⁾ with their ground state (16 atoms, 3×3×3 k-mesh, 100-point k-mesh for the density and further k-points of its own for the field's response): 40 s on 16 vCPUs (AMD EPYC).", "Together these used 18 vCPU-minutes."]}}